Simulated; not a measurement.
{"formula": "Sc2IrZn", "space_group": "P4/mmm", "property": "optical response and colour of a metal", "method": {"name": "r²SCAN", "program": "dft", "known_error": "In our tests on 21 metals, its reflectance near 633 nm missed the measured one by 4 percentage points in the median, but by 19 to 28 in copper, TiN and AuAl₂, and in an earlier test by 38 in VN."}, "notes": ["The spectrum is that of independent particles, without local fields or spin–orbit coupling. The free electrons' damping isn't calculated, but taken as 0.1 eV. The transitions between bands are smeared by 0.1 eV, and their lifetimes, which would smooth peaks and dips, are left out.", "A reflectance is a flat surface's at normal incidence, and the colour is that of its mirror reflection in daylight. They and ε are means over polarisations. The film is free-standing and has that mean ε, and the sunlight is AM1.5G. The sphere is far smaller than the wavelength, and a value for a range is a mean over photon energy. The dip is the lowest clear local minimum from 390 to 750 nm, and its place is only rough.", "The lowest plasmon is taken as the first energy at which ε₁ rises through zero with an ε₂ under 2, or under 5 if that zero is sharp. The strongest peak of energy loss can lie far higher. Over 8 eV ε₁ often grazes zero, so the plasmon can be many eV wide, and another zero could have counted. Its energy hasn't been tested against measurement."], "structure": {"cell": {"a": 3.21, "c": 6.779}, "sites": [["Sc", "2g", 0, 0, 0.2396], ["Ir", "1c", 0.5, 0.5, 0], ["Zn", "1d", 0.5, 0.5, 0.5]], "relaxed_in": "r²SCAN", "starting_structure": "a calculated one from the Open Quantum Materials Database"}, "values": {"unscreened_plasma_energy_of_free_electrons_eV": 4.06, "least_unscreened_plasma_energy_over_polarisations_eV": 3.77, "polarisation_of_plasmon_and_onset": "along c", "lowest_plasmon_eV": 13.08, "interband_onset_eV": null, "reflectance_percent": {"450 nm": 42, "550 nm": 46, "633 nm": 53, "650 nm": 55}, "permittivity_at_633_nm": {"ε1": -3.5, "ε2": 16}, "dip_in_reflectance": {"wavelength_nm": 390, "reflectance_percent": 34}, "interband_ε2": {"0.5 eV": 34, "0.75 eV": 32, "1 eV": 31, "1.25 eV": 24, "1.5 eV": 26, "2 eV": 15, "3 eV": 9.0, "5 eV": 14}, "plasmonic_quality_−ε1/ε2_at_633_nm": 0.22, "colour_CIELAB": {"L*": 74, "a*": 3, "b*": 6, "C*": 7}, "sunlight_absorbed_by_an_opaque_piece_percent": 45, "daylight_through_a_10_nm_film_percent": 34, "width_of_hyperbolic_range_eV": 0.0, "absorption_of_a_small_sphere_in_water_um2_per_um3": {"400 to 700 nm": 20, "700 to 1350 nm": 5.5}, "mean_interband_ε2_from_800_to_2500_nm": 29}, "ground_state": {"method": "r²SCAN", "program": "dft", "energy_above_hull_meV_per_atom": 7, "magnetic_order": "none"}, "notes_on_the_results": {"notes": ["The free electrons' plasma energy is 4.06 eV (3.8 across c and 4.6 along c). The plasmon is given for light polarised along c, where the crystal conducts best. That polarisation's ε₁ first rises through zero at 0.95 eV, but with an ε₂ of 9.0 that is too damped to count as a plasmon. The lowest zero that is sharp, or has little loss, is the plasmon at 13.08 eV.", "Up to 8 eV, the mean ε₂ of the transitions between bands has a local peak of 17 at 4.7 eV. For light polarised along c, the ε₂ of the transitions between bands is already over 1 at 0.3 eV, the lowest energy that is looked at, so no onset is given. A clear window, in which it stays under 1 just above the plasmon, is looked for only where the plasmon lies under 5 eV.", "At 633 nm, by axis, ε is −2.5 + 12i across c and −5.4 + 24i along c. Depending on the polarisation, it reflects 50% across c and 61% along c, a contrast of 11 points.", "Between 0.5 and 5 eV, a small sphere of it in water absorbs with its most prominent peak at 3.00 eV, where its cross-section for each volume is 27 μm² per μm³ and ε is 1.5 + 7.9i for the polarisation that absorbs most. By 5 eV that cross-section has risen further, to 39. The sphere's plasmon needs ε₁ near −3.5 and a small ε₂.", "From 0.96 eV to 1.80 eV, ε₁ is negative for one polarisation and positive for another, and that is the widest of several such stretches. But to count as hyperbolic it has to be larger in size than ε₂ in both, and no such range is 0.05 eV wide. Within that stretch it comes nearest at 1.48 eV, where ε is −10 + 26i across c and 11 + 30i along c."]}, "run_times": {"this_property": ["r²SCAN single point with independent-particle optics (4 atoms, 800 k-points, 400-point k-mesh for the optics, 64 bands, k·p interpolation between the k-points): 29 s on 4 vCPUs (AMD EPYC)."]}}